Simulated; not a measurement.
{"formula": "Ba2ScPt4Sn3", "space_group": "P-4m2", "property": "plasma frequency and Fermi velocity", "method": {"name": "r²SCAN", "program": "The DFT code and BoltzTraP2 26.3.1", "known_error": "In our tests on 28 metals, its plasma frequencies missed the measured ones by 13% in the median and were mostly too high, most of all in the magnets Fe and FeSn, at 1.7 and 2.6 times the measured."}, "notes": ["BoltzTraP2 interpolated the bands from 228 irreducible k-points. The sums over the Fermi surface are at 300 K, without spin–orbit coupling. The plasma frequency is Drude's, unscreened. All electrons are taken to have one mean free path λ, which isn't calculated. Correlations that make electrons heavier are left out."], "values": {"plasma_frequency_eV": 3.32, "rms_fermi_velocity_1e5_m_per_s": 4.71, "resistivity_times_mean_free_path_1e-16_ohm_m2": 22.1, "lowest_plasma_frequency_eV": 2.12, "highest_plasma_frequency_eV": 3.78, "resistivity_times_mean_free_path_along_best_axis_1e-16_ohm_m2": 17.3, "resistivity_times_mean_free_path_along_worst_axis_1e-16_ohm_m2": 49.9}, "structure": {"cell": {"a": 4.682, "c": 11.022}, "sites": [["Ba", "2g", 0, 0.5, 0.2591], ["Sc", "1a", 0, 0, 0], ["Pt", "1c", 0.5, 0.5, 0.5], ["Pt", "1d", 0, 0, 0.5], ["Pt", "2g", 0, 0.5, 0.8687], ["Sn", "1b", 0.5, 0.5, 0], ["Sn", "2g", 0, 0.5, 0.6214]], "relaxed_in": "r²SCAN", "starting_structure": "a calculated one from the Alexandria database"}, "ground_state": {"method": "r²SCAN", "program": "dft", "energy_above_hull_meV_per_atom": 79, "magnetic_order": "none"}, "notes_on_the_results": {"notes": ["The plasma frequency is 3.78 eV in the ab plane and 2.12 along c, with a root mean square of 3.32. On their own k-mesh, these sums have 0.46 states per eV and atom at the Fermi level.", "The resistivity times λ is 17.3 × 10⁻¹⁶ Ω m² in the ab plane and 49.9 along c, with a harmonic mean of 22.1."]}, "run_times": {"this_property": ["r²SCAN single point with band energies (10 atoms, 196 k-points, bands at 40 k-points): 18 s on 4 vCPUs (AMD EPYC).", "r²SCAN single point with band energies, 4 runs (10 atoms, 196 k-points): from 23 s (bands at 228 k-points) to 86 s (bands at 320 k-points) on 16 vCPUs, summing to 3.0 min.", "BoltzTraP2, band interpolation and Boltzmann transport, 3 runs (10 atoms, 7 bands): from 4 s (93 irreducible k-points) to 6 s (228 irreducible k-points) on 4 vCPUs (AMD EPYC), summing to 15 s.", "Together these used 49 vCPU-minutes."]}}